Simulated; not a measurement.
{"formula": "CsNH2SO3", "space_group": "P2_1/c", "property": "elastic stiffness", "method": {"name": "r²SCAN, from the stresses under strains of about 1% with the atoms relaxed, at 0 K", "program": "dft", "known_error": "In our tests of r²SCAN on semiconductors and insulators without moments, the bulk modulus was typically 6% from the measured one (167 crystals), and the shear modulus 4%, mostly too high (57)."}, "notes": ["The constants are the independent ones, in Voigt's notation, with x along a and y in the plane of a and b.", "The first three moduli are a polycrystal's, as Hill's means of Reuss's and Voigt's bounds, and they give the sound speeds and the Debye temperature. The hydrostatic bulk modulus is a single crystal's, in the limit of zero pressure. The minimum conductivity is Cahill's estimate of what vibrations alone would carry in the same solid fully disordered, at high temperature, and isn't the crystal's.", "An elastically stable crystal can still have unstable vibrations.", "The remaining notes are on the crystal's structure and ground state.", "The gap in r²SCAN is typically 20 to 30% too narrow, by our tests."], "caution": "The crystal's structure or ground state is in some doubt; see the notes after the results.", "structure": {"cell": {"a": 8.231, "b": 7.61, "c": 8.431, "beta": 116.14}, "sites": [["Cs", "4e", 0.1846, 0.1449, 0.4433], ["N", "4e", 0.3573, 0.5325, 0.6443], ["H", "4e", 0.3663, 0.6084, 0.7481], ["H", "4e", 0.4841, 0.0104, 0.1693], ["S", "4e", 0.277, 0.6509, 0.4605], ["O", "4e", 0.105, 0.7209, 0.4431], ["O", "4e", 0.2581, 0.525, 0.3218], ["O", "4e", 0.4064, 0.7089, 0.9764]], "relaxed_in": "r²SCAN", "starting_structure": "a measured one from the Crystallography Open Database"}, "values": {"bulk_modulus_GPa": 16.9, "shear_modulus_GPa": 9.0, "young_modulus_GPa": 23.0, "poisson_ratio": 0.27, "elastically_stable": true, "elastic_constants_GPa": {"C11": 39.2, "C12": 16.1, "C13": 10.4, "C22": 38.0, "C23": 6.3, "C33": 20.7, "C44": 6.5, "C55": 8.2, "C66": 10.6, "C15": 1.1, "C25": -1.1, "C35": 0.2, "C46": -1.0}, "density_g_per_cm3": 3.21, "hydrostatic_bulk_modulus_GPa": 15.7, "bulk_modulus_bounds_GPa": [15.7, 18.2], "shear_modulus_bounds_GPa": [8.6, 9.4], "universal_anisotropy_index": 0.6, "bulk_over_shear_modulus": 1.88, "young_moduli_along_x_y_z_GPa": [29.1, 30.9, 17.8], "linear_compressibilities_along_x_y_z_per_TPa": [8.46, 16.3, 39.1], "longitudinal_sound_speed_km_per_s": 3.0, "transverse_sound_speed_km_per_s": 1.68, "mean_sound_speed_km_per_s": 1.87, "debye_temperature_K": 226, "minimum_lattice_thermal_conductivity_W_per_m_K": 0.59}, "ground_state": {"method": "r²SCAN", "program": "dft", "energy_above_hull_meV_per_atom": 60, "magnetic_order": "none"}, "notes_on_the_results": {"notes": ["The remaining notes are on the crystal's structure and ground state.", "Learned potentials relaxed some other structures of this formula and put them higher, and DFT didn't calculate them, so one may still be lower."]}, "run_times": {"this_property": ["r²SCAN relaxation in a fixed cell for the elastic constants, 9 runs (32 atoms, 48 k-points): from 19 s (2 steps) to 38 s (7 steps) on 16 vCPUs (AMD EPYC), summing to 4.2 min."]}}